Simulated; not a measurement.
{"formula": "SrPd2Ga4", "space_group": "Pnma", "property": "Bader charges", "method": {"name": "r²SCAN, with Bader's analysis of the density", "program": "our DFT code", "known_error": "In our tests on over 100 crystals, our DFT code's and VASP's mean charges of an element differed by 0.01 e in the median, and by about 0.3 e at most, in perchlorates, where our DFT code's match a calculation with all the electrons."}, "notes": ["Sites are numbered by element in the order of the structure's list, and are given only where an element's atoms differ by 0.05 e or more.", "A Bader charge is not an oxidation state: in a salt it's usually smaller, and in an alloy it also counts how the atoms share the space.", "Our own script averages the atoms' charges, and gives any maximum of the density on a bond between two like atoms of a non-metal or metalloid to those atoms.", "Electrons between the atoms, as in an electride, count as an atom's unless the density has a maximum there."], "structure": {"cell": {"a": 17.465, "b": 4.219, "c": 7.249}, "sites": [["Sr", "4c", 0.1157, 0.25, 0.0211], ["Pd", "4c", 0.2353, 0.25, 0.5517], ["Pd", "4c", 0.4646, 0.25, 0.8414], ["Ga", "4c", 0.0952, 0.25, 0.4947], ["Ga", "4c", 0.2994, 0.25, 0.2364], ["Ga", "4c", 0.3129, 0.25, 0.8502], ["Ga", "4c", 0.4554, 0.25, 0.2209]], "relaxed_in": "r²SCAN", "starting_structure": "a calculated one from the Alexandria database"}, "values": {"mean_charges_e": {"Sr": 1.39, "Pd": -0.97, "Ga": 0.14}, "charges_of_unlike_sites_e": {"Pd1": -1.02, "Pd2": -0.93, "Ga1": 0.31, "Ga2": 0.11, "Ga3": 0.21, "Ga4": -0.08}, "mean_basin_volumes_Å3": {"Sr": 19.4, "Pd": 22.2, "Ga": 17.5}}, "ground_state": {"method": "r²SCAN", "program": "our DFT code", "energy_above_hull_meV_per_atom": 32, "magnetic_order": "none"}, "run_times": {"this_property": ["Our DFT code, r²SCAN single point with Bader charges (28 atoms, 160 k-points): 52 s on 16 vCPUs (Intel Xeon)."]}}